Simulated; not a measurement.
{"formula": "WFe2P12", "space_group": "Pbcn", "property": "electric field gradients and quadrupole couplings", "method": {"name": "r²SCAN", "program": "dft", "known_error": "In our tests on 74 crystals, 83 quadrupole couplings of various elements lay typically 10% from the measured ones, and within 25% four times in five, though small ones can be far off."}, "notes": ["The gradients are for atoms at rest. Vzz is the tensor's principal value of largest size. A site's number counts its element's sites in the structure's order.", "Spin–orbit coupling is left out, which can move the gradients at and beside W. In our tests it moved some heavy elements' by next to nothing, and Bi's in Bi₂Se₃ by over half.", "We haven't compared a gradient at W with measurement, so the known error doesn't cover it."], "caution": "Some of these results are doubtful; see the notes after them.", "structure": {"cell": {"a": 13.729, "b": 5.677, "c": 11.093}, "sites": [["W", "4c", 0, 0.0999, 0.25], ["Fe", "8d", 0.1505, 0.396, 0.5416], ["P", "8d", 0.0081, 0.246, 0.6016], ["P", "8d", 0.0872, 0.4375, 0.3556], ["P", "8d", 0.0916, 0.2353, 0.0611], ["P", "8d", 0.1685, 0.017, 0.8046], ["P", "8d", 0.1894, 0.3812, 0.7293], ["P", "8d", 0.2024, 0.0312, 0.5003]], "relaxed_in": "r²SCAN", "starting_structure": "a calculated one from the Materials Project"}, "values": {"sites": {"W": {"Vzz_1e21_V_per_m2": -11.3, "asymmetry": 0.79}, "Fe": {"Vzz_1e21_V_per_m2": 2.89, "asymmetry": 0.13, "Vzz_axis": "at 13° to its shortest bond (to P)"}, "P1": {"Vzz_1e21_V_per_m2": -6.97, "asymmetry": 0.87}, "P2": {"Vzz_1e21_V_per_m2": -7.32, "asymmetry": 0.6}, "P3": {"Vzz_1e21_V_per_m2": -5.7, "asymmetry": 0.53}, "P4": {"Vzz_1e21_V_per_m2": -5.36, "asymmetry": 0.39}, "P5": {"Vzz_1e21_V_per_m2": -7.26, "asymmetry": 0.34}, "P6": {"Vzz_1e21_V_per_m2": -9.57, "asymmetry": 0.68}}}, "ground_state": {"method": "r²SCAN", "program": "dft", "energy_above_hull_meV_per_atom": 0, "magnetic_order": "none"}, "notes_on_the_results": {"notes": ["Among the atoms of Fe, Vzz lies along 4 different directions.", "By Löwdin's projections, Fe's d orbitals hold 7.13 electrons, and dxy + dx²−y² − (dxz + dyz)/2 − dz² is +0.08, with z along the axis of Vzz. These counts move charge from anions to cations, so they compare only between sites with like neighbours, and to about 0.03 electron. A positive imbalance makes Vzz more positive, but uneven p orbitals, which aren't counted, often outweigh it.", "At W, P1, P2, P3, P4, P5 and P6, a coarser mesh of k-points may change the gradient by up to a quarter, or by 0.04 × 10²¹ V/m² where it is small.", "Where the asymmetry is near 1, Vzz's sign and axis say little.", "The remaining notes are on the crystal's structure and ground state.", "The ground state's bands, in r²SCAN, touch or overlap only slightly, and that functional can close a real gap."]}, "run_times": {"this_property": ["r²SCAN single point with electric field gradients, 2 runs (60 atoms): 30 s (72 k-points) and 51 s (120 k-points) on 16 vCPUs (AMD EPYC).", "r²SCAN single point (60 atoms, 120 k-points): 97 s on 16 vCPUs (AMD EPYC).", "Together these used 47 vCPU-minutes."]}}